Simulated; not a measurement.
{"formula": "C14H26MgO20S2", "space_group": "P-1", "property": "relaxed structure and formation energy", "method": {"name": "r²SCAN+rVV10", "program": "dft", "known_error": "On molecular and organic crystals with hydrogen in our tests, none with a Hubbard U, it put 14 formation energies 0.1 eV per atom below their measured enthalpies, and made volumes 5% too small, on average. Its competing phases and elements may have used any of our builds. Put on one zero, their energies agreed within 0.13 meV per atom in nine of ten, but about one magnetic run in fifty ended in another state."}, "notes": ["The hull is built from a list of measured and predicted phases of these elements, in the same method. Most of those were relaxed by a learned potential and then loosely by DFT, which in a few left the potential's cell as it was.", "The formation energy leaves out zero-point energy, which matters with so much hydrogen.", "The cohesive energy is relative to free atoms, and not to free molecules.", "An organic compound can lie far above the hull and still keep, since its bonds change only over high barriers.", "The groups are judged by their atoms' distances, and leave out bonds to metals.", "A label such as H1 counts that element's sites, in the structure's order.", "Our list of phases has no other structure of this formula, so none was compared.", "In a crystal of molecules, the gap in r²SCAN+rVV10 was typically 35 to 45% narrower than by G₀W₀ in our tests."], "values": {"formation_energy_eV_per_atom": -0.871, "energy_above_hull_meV_per_atom": 102, "cohesive_energy_eV_per_atom": 4.58, "band_gap_eV": 3.19, "gap_is_direct": true, "least_direct_gap_eV": 3.19, "density_g_per_cm3": 1.7, "volume_Å3_per_atom": 9.36, "magnetic_order": "none", "covalent_groups_of_non_metals_per_formula_unit": {"H2O": 8, "C7H5O6S": 2}, "dimensions_of_bonding": 0, "is_polar": false, "nearest_neighbours_Å": {"H–O": 0.96, "H–C": 1.08, "C–O": 1.24, "C–C": 1.38, "O–S": 1.46, "Mg–O": 2.05}, "neighbours": {"Mg": "6 O (2 at 2.05 and 4 at 2.06 Å) [MgO₆ octahedron]", "H1, H2, H3 and H13": "1 O at 0.97 to 0.98 Å, facing 1 O at 1.75 to 1.88 Å (O–H···O 171 to 174°)", "H4, H7 and H8": "1 C at 1.08 Å", "H5, H6, H9, H11 and H12": "1 O at 0.98 to 1.00 Å, facing 1 O at 1.66 to 1.73 Å (O–H···O 147 to 178°)", "H10": "1 O at 0.96 Å, facing 1 O at 2.44 Å (O–H···O 150°)", "C1": "3 C (1 at 1.39, 1 at 1.41 and 1 at 1.46 Å)", "C2, C6 and C7": "1 H at 1.08 Å and 2 C at 1.38 to 1.40 Å (C–C–C 120°)", "C3": "2 O at 1.24 and 1.31 Å (124° apart) and 1 C at 1.46 Å", "C4": "2 C at 1.38 and 1.40 Å (120° apart) and 1 S at 1.76 Å", "C5": "1 O at 1.33 Å and 2 C at 1.40 and 1.41 Å", "O1": "1 C at 1.24 Å", "O2, O3 and O6": "2 H at 0.96 to 0.99 Å (107 to 108° apart) and 1 Mg at 2.05 to 2.06 Å", "O4, O8 and O9": "1 S at 1.46 to 1.48 Å", "O5 and O7": "1 H at 0.99 to 1.00 Å and 1 C at 1.31 to 1.33 Å", "O10": "2 H at 0.98 Å (106° apart)", "S": "3 O (1 at 1.46, 1 at 1.47 and 1 at 1.48 Å) and 1 C at 1.76 Å"}, "lowest_mixture_of_other_formulas": [{"formula": "MgSO4·7H2O", "space_group": "P2_12_12_1", "share_of_atoms": 0.429, "formation_energy_eV_per_atom": -1.328, "structure_is_from": "the Materials Project"}, {"formula": "H2O", "space_group": "R-3", "share_of_atoms": 0.286, "formation_energy_eV_per_atom": -1.067, "structure_is_from": "the Materials Project"}, {"formula": "C", "share_of_atoms": 0.198}, {"formula": "CO2", "space_group": "Pa-3", "share_of_atoms": 0.071, "formation_energy_eV_per_atom": -1.384, "structure_is_from": "the Materials Project"}, {"formula": "S", "share_of_atoms": 0.016}], "energy_above_that_mixture_meV_per_atom": 102}, "structure": {"cell": {"a": 6.738, "b": 6.713, "c": 14.341, "alpha": 78.35, "beta": 77.04, "gamma": 70.46}, "sites": [["Mg", "1a", 0, 0, 0], ["H", "2i", 0.0101, 0.0145, 0.8083], ["H", "2i", 0.0547, 0.5937, 0.0971], ["H", "2i", 0.0762, 0.1747, 0.1366], ["H", "2i", 0.1362, 0.628, 0.7261], ["H", "2i", 0.1907, 0.2977, 0.9085], ["H", "2i", 0.2438, 0.7387, 0.3476], ["H", "2i", 0.3679, 0.1769, 0.442], ["H", "2i", 0.4014, 0.613, 0.5767], ["H", "2i", 0.378, 0.0659, 0.6748], ["H", "2i", 0.418, 0.8065, 0.9289], ["H", "2i", 0.4097, 0.8117, 0.0387], ["H", "2i", 0.493, 0.3946, 0.8248], ["H", "2i", 0.4985, 0.8433, 0.1709], ["C", "2i", 0.0512, 0.2277, 0.5224], ["C", "2i", 0.0835, 0.6683, 0.6567], ["C", "2i", 0.1212, 0.1694, 0.6164], ["C", "2i", 0.1338, 0.2742, 0.3485], ["C", "2i", 0.1684, 0.7125, 0.4827], ["C", "2i", 0.2002, 0.2226, 0.4373], ["C", "2i", 0.233, 0.6617, 0.573], ["O", "2i", -0.0063, 0.1768, 0.6939], ["O", "2i", -0.0038, 0.082, 0.1311], ["O", "2i", 0.0467, 0.2845, 0.9332], ["O", "2i", 0.2237, 0.3422, 0.1599], ["O", "2i", 0.3177, 0.7021, 0.4038], ["O", "2i", 0.3265, 0.8641, 0.9852], ["O", "2i", 0.329, 0.1087, 0.611], ["O", "2i", 0.4594, 0.3943, 0.2547], ["O", "2i", 0.4628, 0.0392, 0.243], ["O", "2i", 0.4585, 0.2729, 0.868], ["S", "2i", 0.3316, 0.2653, 0.2443]], "relaxed_in": "r²SCAN+rVV10", "before_relaxation": {"source": "a measured one from the Crystallography Open Database", "space_group": "P-1", "cell": {"a": 6.869, "b": 6.907, "c": 14.395, "alpha": 77.47, "beta": 78.12, "gamma": 70.13}, "sites": [["Mg", "1a", 0, 0, 0], ["H", "2i", 0.002, 0.002, 0.8155], ["H", "2i", 0.028, 0.63, 0.0898], ["H", "2i", 0.067, 0.155, 0.1343], ["H", "2i", 0.1249, 0.6249, 0.7211], ["H", "2i", 0.177, 0.293, 0.9115], ["H", "2i", 0.244, 0.736, 0.3617], ["H", "2i", 0.3426, 0.1839, 0.438], ["H", "2i", 0.3658, 0.6136, 0.5832], ["H", "2i", 0.369, 0.07, 0.6595], ["H", "2i", 0.383, 0.82, 0.932], ["H", "2i", 0.395, 0.82, 0.025], ["H", "2i", 0.486, 0.369, 0.8314], ["H", "2i", 0.49, 0.826, 0.1655], ["C", "2i", 0.0565, 0.228, 0.5181], ["C", "2i", 0.0799, 0.6609, 0.6612], ["C", "2i", 0.1284, 0.1655, 0.6131], ["C", "2i", 0.1338, 0.2784, 0.345], ["C", "2i", 0.1584, 0.7089, 0.4886], ["C", "2i", 0.2005, 0.2238, 0.4341], ["C", "2i", 0.224, 0.6545, 0.5787], ["O", "2i", 0.008, 0.1692, 0.6892], ["O", "2i", 0.0127, 0.0693, 0.1289], ["O", "2i", 0.0515, 0.2753, 0.9325], ["O", "2i", 0.2112, 0.344, 0.158], ["O", "2i", 0.3064, 0.6974, 0.4106], ["O", "2i", 0.3193, 0.8541, 0.9832], ["O", "2i", 0.3329, 0.1053, 0.6081], ["O", "2i", 0.4428, 0.4036, 0.2488], ["O", "2i", 0.4551, 0.0548, 0.2419], ["O", "2i", 0.4591, 0.2647, 0.866], ["S", "2i", 0.3229, 0.2729, 0.2411]]}}, "measured": ["Measured at 200 K: a = 6.869 Å, b = 6.907 Å, c = 14.395 Å, α = 77.47°, β = 78.12° and γ = 70.13° (Smith et al., Acta Crystallographica E, 2011; COD 2231701). The relaxed volume is 4.9% smaller. In the measured cell, the relaxed fractional coordinates put every atom but H within 0.15 Å of its measured place, and every H within 0.27 Å. A measured place of H is often rough, above all where it was found with X-rays, which hardly see H and put it too near the atom that it is bonded to."], "notes_on_the_results": {"notes": ["DFT reaches this structure both by itself and after a learned potential has taken the relaxation's first steps. No distortion of lower symmetry was looked for, except any that an order of spins or orbitals brings, so the crystal may be unstable against one.", "The strongest bonds, judged by their lengths, form separate MgO₆H₁₂, C₇H₅O₆S and H₂O groups, and the shortest contact between those is H–O at 1.66 Å. That joins two of one kind of part, and not parts of different kinds. Between atoms other than H it is O–O at 2.62 Å.", "The formation energy is relative to hcp Mg, H₂ molecules, graphite, O₂ molecules and orthorhombic S₈.", "No moments survive from a start with parallel spins.", "The band gap is direct, at the zone-boundary point k = (0.5, 0, 0). The valence bands are as high at the zone-boundary point k = (0.5, 0, 0.5), to within 0.01 eV. Here k is in the reciprocal axes of the conventional cell."]}, "run_times": {"relaxation_and_ground_state": ["The learned potential PET-MAD, first guess at the structure, which DFT may not use (63 atoms): 40 s on 4 vCPUs (AMD EPYC).", "r²SCAN+rVV10 single point, 2 runs (63 atoms, 18 k-points, spin-polarised): 14 to 16 s each on 16 vCPUs (AMD EPYC).", "r²SCAN+rVV10 relaxation, 4 runs (63 atoms): from 21 s (12 k-points, 8 steps) to 25 s (12 k-points, 12 steps) on 16 vCPUs (AMD EPYC), summing to 91 s.", "r²SCAN+rVV10 single point with band energies, 2 runs (63 atoms, 18 k-points): 12 s (bands at 29 k-points) and 20 s (bands at 89 k-points) on 16 vCPUs (AMD EPYC).", "Together these used 43 vCPU-minutes."]}}